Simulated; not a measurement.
{"formula": "MoCo3Ga2", "space_group": "P4/mmm", "property": "magnetocrystalline anisotropy and orbital moments", "method": {"name": "r²SCAN with spin–orbit coupling, in the projected form, by second variation, summed by tetrahedra", "program": "dft", "known_error": "On 20 ferromagnetic metals in our tests, given their measured structures and orders, it had the measured easy direction for 16 and the anisotropy constant within a factor of two for 10, but another order can reverse its sign. r²SCAN has no unique form for spins that can tilt. On 60 random magnets with small cells, in the DFT code but with smearing, older PAW data and coarser k-meshes, the spin–orbit part in its multicollinear form, which we trust less, differed from the projected form's by a median of 21%, and had the other sign for 6. In the projected form, second variation came within 10% of self-consistent runs for 56 of the 58 of those that had both."}, "notes": ["The anisotropy is for 0 K, and includes the dipolar energy. We haven't tested the orbital moments against measurements.", "The remaining notes are on the crystal's structure and ground state.", "r²SCAN puts the magnetic metals Cr, Fe and Co too low in energy beside many of their compounds, so one that has been made can seem unstable, most of all where that element is among its competing phases.", "r²SCAN can give a metal moments that are too large, or that the real one lacks, and can choose the wrong order."], "structure": {"cell": {"a": 2.783, "c": 9.476}, "sites": [["Mo", "1a", 0, 0, 0], ["Co", "1d", 0.5, 0.5, 0.5], ["Co", "2h", 0.5, 0.5, 0.1813], ["Ga", "2g", 0, 0, 0.3425]], "relaxed_in": "r²SCAN", "starting_structure": "a calculated one from the Alexandria database"}, "values": {"anisotropy_constant_MJ_per_m3": 0.29, "anisotropy_energy_meV_per_magnetic_atom": 0.044, "easy_axis": "c", "direction_is_clear_of_the_k_point_error": true, "orbital_moments_μB": {"spins along c": {"Co1": 0.037, "Co2": 0.063}, "spins along a": {"Co1": 0.04, "Co2": 0.061}}}, "ground_state": {"method": "r²SCAN", "program": "dft", "energy_above_hull_meV_per_atom": 49, "magnetic_order": "antiferromagnetic"}, "notes_on_the_results": {"notes": ["In the calculated order, spins are opposed in all of the Co1–Co1 pairs at 2.78 Å and in all of the Co2–Co2 pairs at 2.78 Å. An element's sites are numbered as they come in the structure. The real crystal's pattern can be another.", "Spin–orbit coupling is added to the collinear state by second variation. In r²SCAN the spin moments within atomic spheres are Co1 ±0.79, Co2 ±1.37 μB.", "The easy axis is c. Spins at right angles to it, along a, cost 0.044 meV per magnetic atom more, so K = 0.287 MJ/m³, to within about 0.012 from the k-points and how they are summed.", "In meV per magnetic atom, the energy along a less that along c is made of +0.0349 from spin–orbit coupling in second variation with smearing, +0.0015 from removing the smearing and +0.0075 from the dipolar fields between the atoms (without a sample's shape). Half the change in each element's spin–orbit energy is Mo −0.0065, Co +0.0428, Ga −0.0019. That splits what two elements cause together equally between them, and would add up to the first part if second order were exact.", "Orbital moments are means over a site's atoms, projected on orthogonalised (Löwdin) atomic orbitals, in second variation, and positive where parallel to the atom's spin.", "The dipolar part is summed over the spin density of the run without spin–orbit coupling. It leaves out each atom's field on itself, taking an atom to be all the points that lie nearest to it. With touching spheres as the atoms, it would be +0.0063 meV per magnetic atom, in place of +0.0075.", "In its projected form, r²SCAN sees the spin density only along the direction that is being tested, so a tilt of the spins away from that direction has no exchange field.", "The finest k-mesh has 2,304 points. The directions' energies are summed on it by tetrahedra, which have no smearing but converge more slowly with the k-mesh. The density, the spin and orbital moments and the elements' shares have a Gaussian smearing of 0.1 eV. The PAW data and the cutoff, of 561 eV, are the defaults of the DFT code."]}, "run_times": {"this_property": ["r²SCAN single point (12 atoms, 288 k-points, spin-polarised): 35 s on 4 vCPUs (Intel Xeon).", "NumPy and SciPy, dipolar sum over the spin density: 7 s on 4 vCPUs (Intel Xeon).", "r²SCAN single point with force-theorem magnetic anisotropy, continued from the converged state (12 atoms, 288 k-points, 2,304-point k-mesh for the non-self-consistent bands, spin-polarised): 5.6 min on 4 vCPUs (Intel Xeon).", "Together these used 25 vCPU-minutes."]}}